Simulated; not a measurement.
{"formula": "Rb2CaNiF6", "space_group": "Fm-3m", "property": "Bader charges", "method": {"name": "r²SCAN+U (U = 2.4 eV on Ni), with Bader's analysis of the density", "program": "our DFT code", "known_error": "In our tests on over 100 crystals, our DFT code's and VASP's mean charges of an element differed by 0.01 e in the median, and by about 0.3 e at most, in perchlorates, where our DFT code's match a calculation with all the electrons."}, "notes": ["A Bader charge is not an oxidation state: in a salt it's usually smaller, and in an alloy it also counts how the atoms share the space.", "Our own script averages the atoms' charges, and gives any maximum of the density on a bond between two like atoms of a non-metal or metalloid to those atoms.", "The remaining notes are on the crystal's structure and ground state.", "In our tests on five chlorides and bromides, the gap in r²SCAN with a U was up to 1.5 eV too narrow. We have tested no fluoride, whose gap may be several eV too narrow.", "r²SCAN+U can choose the wrong magnetic order, or give one to a crystal that really has none."], "caution": "The crystal's structure or ground state is in some doubt; see the notes after the results.", "values": {"mean_charges_e": {"Rb": 0.9, "Ca": 1.66, "Ni": 1.49, "F": -0.83}, "mean_basin_volumes_Å3": {"Rb": 23.5, "Ca": 11.2, "Ni": 8.7, "F": 14.5}}, "structure": {"cell": {"a": 8.501}, "sites": [["Rb", "8c", 0.25, 0.25, 0.25], ["Ca", "4a", 0, 0, 0], ["Ni", "4b", 0.5, 0.5, 0.5], ["F", "24e", 0.2624, 0, 0]], "relaxed_in": "r²SCAN+U (U = 2.4 eV on Ni)", "starting_structure": "a calculated one from the Alexandria database"}, "ground_state": {"method": "r²SCAN+U", "program": "our DFT code", "energy_above_hull_meV_per_atom": 0, "magnetic_order": "antiferromagnetic", "kind_of_order_is_decided_in_this_method": false}, "notes_on_the_results": {"notes": ["The remaining notes are on the crystal's structure and ground state.", "The magnetic order is undecided, since the lowest states are too close to rank with confidence.", "The gap depends on the order: in r²SCAN+U and on the same k-points, another state, with a net moment of 2.0 μB per formula unit, has a gap that is 0.10 eV narrower."]}, "run_times": {"this_property": ["Our DFT code, r²SCAN+U single point with Bader charges (20 atoms, 108 k-points, spin-polarised): 14 s on 16 vCPUs (AMD EPYC)."]}}